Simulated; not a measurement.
{"property": "hyperfine couplings of a paramagnetic defect, as ESR and ENDOR would see them", "host": "3C-SiC", "formula": "SiC", "defect": "a vacancy of C next to a vacancy of Si", "symbol": "v_C–v_Si", "charge": -1, "spin_S": "1/2", "method": "Every coupling is calculated by DFT, and not measured, in the plane-wave PAW program VASP 6.6.1 (a patched build), with the tensors as in Szász, Hornos, Marsman and Gali (Phys. Rev. B 88, 075202). Each is under its method's name: the screened hybrid HSE06; DD-PBE0, an unscreened hybrid with a share of 1/ε∞ = 0.153 of exact exchange (with ε∞ from r²SCAN in our DFT code); the meta-GGA r²SCAN; or the GGA PBEsol. With less exact exchange a trapped carrier tends to spread further. The cell has 216 sites, on r²SCAN's lattice from our DFT code, with the Γ point alone, a cutoff of 400 eV and the PAW files C and Si_GW. The starting structure and the spin came from an earlier search over sites, shapes and spins, in r²SCAN and HSE06 in our DFT code. HSE06 relaxed it at that spin, aiming at forces under 0.05 eV/Å. Each method was then made self-consistent at that one structure and spin, from HSE06's orbitals. The contact term includes VASP's perturbative term for the core's polarisation at C, which VASP finds with a GGA's potential in every method. It leaves out the frozen core's polarisation at Si. The calculation is scalar-relativistic, with no spin–orbit coupling, and so has no g shift and no orbital term. It has no vibrations either. Nuclear spins, moments and abundances are from EasySpin's table, after Stone (IAEA INDC(NDS)-0658 and 0650).", "lab_check": "For nuclei other than transition-metal guests' own, the method passed its check against 73 measured couplings of 45 centres: HSE06's median error in a coupling's size was 7%, with 65 within 30%. DD-PBE0's was 7%, r²SCAN's 10% and PBEsol's 19%. HSE06's median error in 16 measured quadrupole couplings' sizes was 8%, and 58 of 71 centres had the point group of their source's model. Signs weren't checked, and many of the measured values were read from abstracts or from others' tables. Another 8 measured centres have no finished calculation.", "known_error": "In tests in HSE06 on a few centres, the largest coupling of the atom with the most spin changed by up to 7% in a cell twice as large (5 centres, in SiC, AlN, Si₃N₄ and HfO₂), by up to 3% with a higher cutoff and finer grids (9 centres), and by under 1% when relaxed further (10). In the first two of those tests, weaker couplings changed by up to 11% and 6%. All of those were at the Γ point. For five more centres in smaller cells of InGaZnO₄, In₂O₃ and ZnO, three of them at a mean-value point, the higher cutoff and finer grids changed none by over 4%. In narrower gaps the spin reaches further, and the errors are larger: for Se⁺ in Si, in PBEsol, 512 sites on a mesh changed the nearest Si's coupling by about 20%, and a weaker one by over a factor of two. Each PAW file was tested on a few small radicals or free ions, against all-electron X2C in PySCF in the same functional, with the coupling's operator by our own code. Each isotope below has VASP's error in a for the worst test with s-like spin, and for the worst with pure p or d spin, whose a comes from polarisation alone, where there was such a test. Those errors are percentages of the all-electron HSE06 value, and a positive one lies on the side away from zero. With p or d spin, much of r²SCAN's and PBEsol's difference from HSE06 in a is this error in the core's treatment, so b and the atoms' spins compare the functionals more fairly. The field gradients weren't tested in that way. Quadrupole couplings of B, Zn, Ga, Ge and In may be somewhat off. Searching 61 defects again, with three times the random moves, found a lower state at 7 of their 183 stable charges (4%).", "definitions": "Couplings are for H = S·A·I, with the state's whole spin S, and include the sign of the isotope's magnetic moment. The isotropic part a is the contact term. The axial part b is half of the dipolar principal value of largest size, so an axial tensor has a + 2b along its axis and a − b across it. At g = 2, 28.0 MHz splits a line by 1 mT. Vzz is the electric field gradient's principal value of largest size, and η is |Vxx − Vyy|/|Vzz|. In the methods other than HSE06, b and Vzz are from the principal values whose axes lie nearest to HSE06's. An atom's spin is the net spin, in electrons, of all the space that is nearer to it than to any other atom, so a vacancy's is shared among its neighbours. The parts by angular momentum are those within its PAW sphere, which misses much of a diffuse orbital and can take in some of a neighbour's. Places are in Å from the defect's middle. They and the axes are in the Cartesian frame of the primitive cell below. A small v is a vacancy.", "notes": ["No mesh was run in this host to show the one k-point's error. In most centres in 4H-SiC a mesh moves some shell's coupling by over a tenth in PBEsol, so some here are probably as rough."], "structure_in_HSE06": {"in_words": "A 4-fold site of C is empty. A 4-fold site of Si is empty. The two empty sites are 1.89 Å apart.", "atoms_as_element_x_y_z_spin": ["Si 1.64 -0.53 1.65 0.00", "Si 1.66 1.63 -0.54 -0.01", "Si -0.53 1.63 1.66 -0.01", "C 0.60 -1.67 -1.70 0.07", "C -1.70 -1.67 0.60 0.07", "C -1.75 0.64 -1.75 0.67"]}, "spin_on_all_atoms_by_element": {"HSE06": {"C": 0.96, "Si": 0.04}, "DD-PBE0": {"C": 0.96, "Si": 0.04}, "r²SCAN": {"C": 0.98, "Si": 0.01}, "PBEsol": {"C": 1.02, "Si": -0.02}}, "isotopes": {"¹³C": {"I": "1/2", "γ/2π_MHz/T": 10.708, "natural_abundance_percent": 1.07, "tests_on_radicals": {"with s-like spin": {"all_electron_a_in_HSE06_MHz": 288, "VASP's_error_percent": {"HSE06": 1, "r²SCAN": 9, "PBEsol": 5}}, "with pure p spin": {"all_electron_a_in_HSE06_MHz": 83.2, "VASP's_error_percent": {"HSE06": 5, "r²SCAN": 40, "PBEsol": 19}}, "VASP's_error_in_b_in_HSE06_percent": 3}}, "²⁹Si": {"I": "1/2", "γ/2π_MHz/T": -8.465, "natural_abundance_percent": 4.6832, "tests_on_radicals": {"with s-like spin": {"all_electron_a_in_HSE06_MHz": -416, "VASP's_error_percent": {"HSE06": 1, "r²SCAN": -5, "PBEsol": 2}}, "with pure p spin": {"all_electron_a_in_HSE06_MHz": -145, "VASP's_error_percent": {"HSE06": 3, "r²SCAN": -15, "PBEsol": 8}}, "VASP's_error_in_b_in_HSE06_percent": -1}}}, "about_the_shells": "No symmetry was imposed on the runs. The approximate point group has those of the crystal's operations that keep the nearby atoms within 0.07 Å (0.2 Å in a flexible network, if its bonds match), and the main spins and their couplings within 15%, in HSE06 or on a mesh if one was run. Spins and tensors are averaged over it, since the supercell and its k-point often have less symmetry than the defect. Where they split like nuclei by more than that, the group found is too low. A shell is the nuclei of one element that lie about as far from the defect's middle and whose principal values match within about 5% of the largest, by symmetry or by chance. Its values are their mean, and its place, neighbours and axis are those of one of them. Only the defect's own atoms, those with the most spin and the most strongly coupled are given, and none that lies nearly as close to the defect's image in the next cell. The values are for one frozen structure, whose spin can be gathered on fewer atoms than ESR finds. A real centre that hops or tunnels between like distortions shows their average, and one on another of the host's sites may differ.", "approximate_point_group": "Cs", "shells": [{"nucleus": "¹³C", "count": 1, "role": "the one with the most spin in HSE06", "place_Å": "-1.75 0.64 -1.75", "neighbours": "3 Si at 1.83 Å", "spin_on_each_atom": {"HSE06": 0.665, "DD-PBE0": 0.626, "r²SCAN": 0.642, "PBEsol": 0.526}, "spin_in_its_sphere_in_HSE06": {"s": 0.03, "p": 0.328}, "isotropic_a_MHz": {"DD-PBE0": 124, "r²SCAN": 174}, "core's_part_of_a_in_HSE06_MHz": -65.3, "axial_b_MHz": {"HSE06": 57.4, "DD-PBE0": 54.6, "r²SCAN": 57.2, "PBEsol": 45.3}, "principal_values_in_HSE06_MHz": [250, 77.4, 77.2], "axis_of_b_in_HSE06": "-0.57 0.60 -0.57"}, {"nucleus": "¹³C", "count": 2, "place_Å": "-1.70 -1.67 0.60", "from_the_nearest_atom_with_the_most_spin_Å": 3.3, "neighbours": "3 Si at 1.79 to 1.80 Å", "spin_on_each_atom": {"HSE06": 0.075, "DD-PBE0": 0.086, "r²SCAN": 0.09, "PBEsol": 0.153}, "spin_in_its_sphere_in_HSE06": {"s": 0.005, "p": 0.039}, "isotropic_a_MHz": {"r²SCAN": 34.7}, "core's_part_of_a_in_HSE06_MHz": -7.36, "axial_b_MHz": {"HSE06": 6.89, "DD-PBE0": 7.81, "r²SCAN": 8.3, "PBEsol": 12.9}, "principal_values_in_HSE06_MHz": [43.1, 22.6, 22.3], "axis_of_b_in_HSE06": "0.39 0.68 -0.62"}, {"nucleus": "²⁹Si", "count": 2, "place_Å": "-2.72 1.61 -0.54", "from_the_nearest_atom_with_the_most_spin_Å": 1.83, "neighbours": "4 C at 1.83 to 1.91 Å", "spin_on_each_atom": {"HSE06": 0.011, "DD-PBE0": 0.012, "r²SCAN": 0.007, "PBEsol": 0.013}, "spin_in_its_sphere_in_HSE06": {"s": -0.003, "p": -0.007, "d": 0.011}, "isotropic_a_MHz": {"DD-PBE0": 27.1}, "axial_b_MHz": {"HSE06": 0.97, "DD-PBE0": 0.84, "r²SCAN": 0.89, "PBEsol": 0.61}, "principal_values_in_HSE06_MHz": [32.3, 30.1, 28.6], "axis_of_b_in_HSE06": "0.69 -0.66 0.30"}, {"nucleus": "²⁹Si", "count": 1, "place_Å": "-2.72 -0.57 -2.72", "from_the_nearest_atom_with_the_most_spin_Å": 1.83, "neighbours": "4 C at 1.83 to 1.91 Å", "spin_on_each_atom": {"HSE06": 0.006, "DD-PBE0": 0.007, "r²SCAN": 0.003, "PBEsol": 0.009}, "spin_in_its_sphere_in_HSE06": {"s": -0.003, "p": -0.008, "d": 0.01}, "isotropic_a_MHz": {"DD-PBE0": 26.3, "r²SCAN": 28.7}, "axial_b_MHz": {"HSE06": 0.64, "DD-PBE0": 0.52, "r²SCAN": 0.56, "PBEsol": 0.22}, "principal_values_in_HSE06_MHz": [30.9, 29.0, 28.9], "axis_of_b_in_HSE06": "0.70 -0.13 0.70"}, {"nucleus": "¹³C", "count": 2, "place_Å": "-3.82 2.73 -1.63", "from_the_nearest_atom_with_the_most_spin_Å": 2.94, "neighbours": "4 Si at 1.88 to 1.91 Å", "spin_on_each_atom": {"HSE06": 0.034, "DD-PBE0": 0.034, "r²SCAN": 0.035, "PBEsol": 0.034}, "spin_in_its_sphere_in_HSE06": {"s": 0.003, "p": 0.019}, "isotropic_a_MHz": {"r²SCAN": 18.2}, "core's_part_of_a_in_HSE06_MHz": -3.57, "axial_b_MHz": {"HSE06": 3.7, "DD-PBE0": 3.68, "r²SCAN": 3.83, "PBEsol": 3.59}, "principal_values_in_HSE06_MHz": [24.1, 13.0, 12.9], "axis_of_b_in_HSE06": "-0.68 0.68 -0.27"}, {"nucleus": "¹³C", "count": 1, "place_Å": "-3.82 0.54 -3.82", "from_the_nearest_atom_with_the_most_spin_Å": 2.94, "neighbours": "4 Si at 1.88 to 1.91 Å", "spin_on_each_atom": {"HSE06": 0.031, "DD-PBE0": 0.031, "r²SCAN": 0.032, "PBEsol": 0.031}, "spin_in_its_sphere_in_HSE06": {"s": 0.003, "p": 0.017}, "isotropic_a_MHz": {"DD-PBE0": 14.3, "r²SCAN": 16.9}, "core's_part_of_a_in_HSE06_MHz": -3.21, "axial_b_MHz": {"HSE06": 3.36, "DD-PBE0": 3.34, "r²SCAN": 3.48, "PBEsol": 3.26}, "principal_values_in_HSE06_MHz": [22.1, 11.9], "axis_of_b_in_HSE06": "0.67 -0.31 0.67"}, {"nucleus": "²⁹Si", "count": 2, "place_Å": "-4.90 3.81 -0.54", "from_the_nearest_atom_with_the_most_spin_Å": 4.63, "neighbours": "4 C at 1.88 to 1.89 Å", "spin_on_each_atom": {"HSE06": 0.006, "DD-PBE0": 0.006, "r²SCAN": 0.006, "PBEsol": 0.005}, "spin_in_its_sphere_in_HSE06": {"s": 0.001, "p": 0.003, "d": 0.001}, "isotropic_a_MHz": {"DD-PBE0": -5.69, "r²SCAN": -6.3}, "axial_b_MHz": {"HSE06": -1.12, "DD-PBE0": -1.13, "r²SCAN": -1.18, "PBEsol": -1.11}, "principal_values_in_HSE06_MHz": [-7.91, -4.66, -4.44], "axis_of_b_in_HSE06": "-0.55 0.53 0.65"}, {"nucleus": "²⁹Si", "count": 1, "place_Å": "-4.91 -0.55 -4.91", "from_the_nearest_atom_with_the_most_spin_Å": 4.62, "neighbours": "4 C at 1.88 to 1.89 Å", "spin_on_each_atom": {"HSE06": 0.005, "DD-PBE0": 0.005, "r²SCAN": 0.005, "PBEsol": 0.004}, "spin_in_its_sphere_in_HSE06": {"s": 0.001, "p": 0.002, "d": 0.001}, "isotropic_a_MHz": {"DD-PBE0": -4.91, "r²SCAN": -5.47}, "axial_b_MHz": {"HSE06": -0.91, "DD-PBE0": -0.9, "r²SCAN": -0.95, "PBEsol": -0.86}, "principal_values_in_HSE06_MHz": [-6.74, -4.08, -3.93], "axis_of_b_in_HSE06": "0.50 0.71 0.50"}], "agreement_between_methods": {"about": "Each is against HSE06. The overlap is 1 − Σ|s − s′|/Σ(|s| + |s′|) over all atoms, and is 1 where their spins are the same. The counts and the mean are over the shells above that have a principal value of 5 MHz or more in HSE06, and the mean is of the changes' sizes, in the principal value whose axis lies nearest to that of HSE06's largest.", "DD-PBE0": {"overlap_of_the_atoms'_spins": 0.96, "shells_with_the_same_sign_of_a": "8 of 8", "same_strongest_shell": true, "mean_change_in_the_largest_principal_value_percent": 6}, "r²SCAN": {"overlap_of_the_atoms'_spins": 0.95, "shells_with_the_same_sign_of_a": "8 of 8", "same_strongest_shell": true, "mean_change_in_the_largest_principal_value_percent": 9}, "PBEsol": {"overlap_of_the_atoms'_spins": 0.79, "shells_with_the_same_sign_of_a": "8 of 8", "same_strongest_shell": true, "mean_change_in_the_largest_principal_value_percent": 21}}, "host_crystal": {"space_group": "F-43m", "primitive_cell_Å": ["2.1783 -2.1783 0.0000", "-2.1783 0.0000 -2.1783", "2.1783 2.1783 0.0000"], "supercell_matrix": [[-3, 0, 3], [-3, 0, -3], [-3, -6, -3]], "nearest_image_Å": 13.1}, "run_times": ["a rough start in PBEsol or PBEsol+U, an HSE06 relaxation, and the couplings in HSE06 and then in the three other methods, in VASP (214 atoms): 5,587 s on 16 vCPUs (AMD EPYC)."]}